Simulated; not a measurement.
{"formula": "Ti3GaC2", "space_group": "P6_3/mmc", "property": "Seebeck coefficient against doping and temperature", "of": {"carriers": "holes"}, "method": {"name": "Boltzmann equation at a constant relaxation time, on r²SCAN's bands with spin–orbit coupling", "program": "The DFT code and BoltzTraP2 26.3.1", "known_error": "In our tests on six undoped semimetals at 300 K, it had the wrong sign in four, and missed the measured coefficients by 9 to 177 μV/K. In later tests with the DFT code on ScAs and WSi₂, whose bands overlap by over 1 eV, it had the right signs, and missed their small coefficients by up to 7 μV/K. Our only test on a doped crystal whose bands overlap by over 0.1 eV in r²SCAN was Cu₃SbSe₄, which is really a semiconductor, and there it missed measured coefficients by up to 340 μV/K. Our checks add no k-points between the lines that a note describes, so a value can occasionally be off by several times what they show, above all where many bands cross near an edge, as in a supercell."}, "notes": ["Each mass is that of one parabolic band with as many holes and the same conductivity or Seebeck coefficient. Those are of the holes alone, and count the undoped crystal's own among them.", "The values without an axis are for grains of all orientations side by side.", "While one sign of carrier conducts, the coefficient depends on how the relaxation time changes with energy, and not on its length. The second set of values has scattering in proportion to the density of states, which in doped crystals missed measurements by more, nearly always falling short, and sometimes had the wrong sign. Among undoped semimetals it had the measured sign in CoSi, NbP, NbAs, TaAs and ScAs, but on r²SCAN's bands not in Fe₂VAl.", "Doping only moves the Fermi level in the static crystal's bands, which is crude at 10²¹ per cm³. Phonon drag and polarons are left out, and whether the crystal can be so doped or so heated isn't calculated."], "caution": "Some of these results are doubtful; see the notes after them.", "values": {"net_doping_per_cm3": [1e+18, 1e+19, 1e+20, 1e+21], "seebeck_coefficient_microvolt_per_K": {"300 K": [12, 12, 12, 11], "600 K": [21, 21, 21, 19], "900 K": [26, 26, 26, 25]}, "seebeck_coefficient_with_scattering_by_density_of_states_microvolt_per_K": {"300 K": [14, 14, 14, 10], "600 K": [17, 17, 17, 16], "900 K": [18, 18, 18, 17]}, "seebeck_coefficient_by_axis_microvolt_per_K": {"a": {"300 K": [13, 12, 12, 10], "600 K": [22, 22, 22, 20], "900 K": [29, 29, 29, 26]}, "c": {"300 K": [11, 12, 12, 15], "600 K": [8, 9, 9, 15], "900 K": [0, 0, 1, 7]}}, "conductivity_over_relaxation_time_1e18_per_ohm_m_s": {"300 K": [260, 260, 260, 280], "600 K": [260, 260, 260, 280], "900 K": [260, 260, 260, 270]}, "conductivity_over_relaxation_time_by_axis_1e18_per_ohm_m_s": {"a": {"300 K": [360, 360, 360, 380], "600 K": [360, 360, 360, 380], "900 K": [350, 350, 360, 380]}, "c": {"300 K": [62, 62, 62, 68], "600 K": [66, 66, 66, 69], "900 K": [71, 71, 71, 72]}}, "undoped_seebeck_coefficient_microvolt_per_K": {"300 K": 12, "600 K": 21, "900 K": 26}, "undoped_seebeck_coefficient_with_scattering_by_density_of_states_microvolt_per_K": {"300 K": 14, "600 K": 17, "900 K": 18}, "undoped_seebeck_coefficient_by_axis_microvolt_per_K": {"a": {"300 K": 13, "600 K": 22, "900 K": 29}, "c": {"300 K": 11, "600 K": 8, "900 K": 0}}, "undoped_conductivity_over_relaxation_time_1e18_per_ohm_m_s": {"300 K": 260, "600 K": 260, "900 K": 260}, "undoped_conductivity_over_relaxation_time_by_axis_1e18_per_ohm_m_s": {"a": {"300 K": 360, "600 K": 360, "900 K": 350}, "c": {"300 K": 62, "600 K": 66, "900 K": 71}}, "undoped_carriers_of_each_sign_per_cm3": {"300 K": 7.8e+21, "600 K": 7.8e+21, "900 K": 7.8e+21}, "fermi_level_below_the_valence_band_top_eV": {"300 K": [0.8, 0.8, 0.8, 0.84], "600 K": [0.8, 0.8, 0.8, 0.84], "900 K": [0.79, 0.8, 0.8, 0.84]}, "conductivity_mass_in_electron_masses": {"300 K": [1.5, 1.5, 1.5, 1.5], "600 K": [1.6, 1.6, 1.6, 1.6], "900 K": [1.6, 1.6, 1.6, 1.6]}, "seebeck_mass_in_electron_masses": {"300 K": [1.7, 1.7, 1.7, 1.4], "600 K": [1.7, 1.7, 1.7, 1.5], "900 K": [1.6, 1.6, 1.6, 1.5]}, "highest_power_factor_over_relaxation_time_1e10_W_per_m_K2_s": {"300 K": 4.0, "600 K": 12, "900 K": 18}, "doping_at_that_power_factor_per_cm3": {"300 K": 1e+17, "600 K": 1e+17, "900 K": 1e+17}, "seebeck_coefficient_at_that_power_factor_microvolt_per_K": {"300 K": 12, "600 K": 21, "900 K": 26}, "overlap_of_these_bands_eV": 1.91}, "structure": {"cell": {"a": 3.078, "c": 18.25}, "sites": [["Ti", "2a", 0, 0, 0], ["Ti", "4f", "1/3", "2/3", 0.1296], ["Ga", "2b", 0, 0, 0.25], ["C", "4f", "1/3", "2/3", 0.5709]], "relaxed_in": "r²SCAN", "starting_structure": "a calculated one from the Materials Cloud three-dimensional crystals database, as copied in the data set Massive Atomic Diversity"}, "ground_state": {"method": "r²SCAN", "program": "dft", "energy_above_hull_meV_per_atom": 0, "magnetic_order": "none"}, "notes_on_the_results": {"notes": ["The undoped crystal's own electrons and holes change the coefficient by 10 μV/K or more up to 10²¹ per cm³ at 300 K, up to 10²¹ at 600 K and up to 10²¹ at 900 K, and the second set's often at heavier doping and lower temperature too. Those values hang on the overlap, and on giving electrons and holes the same relaxation time. r²SCAN can close a real gap. HSE06 gives these bands no gap.", "The bands have an overlap of 1.91 eV, against an overlap of 1.92 eV without spin–orbit coupling. A narrow gap or an overlap can change much with the method, and these results with it.", "The sums count the calculated bands' states within 1.2 eV of the band edges, with BoltzTraP2's limit on the Fermi function's argument (fd._FD_XMAX) set to 60. For the second set, our script finds the mean squared velocity at each energy in bins of 0.005 meV, on up to eight randomly shifted k-meshes.", "BoltzTraP2 interpolated the bands from 1,881 k-points that symmetry leaves distinct, and misses further points in and around the overlap by about 3 meV. The crystal's lattice planes lie up to 18.2 Å apart, so each k-point near a band edge was put on a line of 16 across the zone, at right angles to those planes. As a check, the sums were repeated with lines of half as many, and with a Fourier series that is smoother from one line to the next, and on a coarser mesh of the interpolated bands, each time with other random shifts. That changes the given tables of Seebeck coefficients and conductivities by 3% or less, with a coefficient's size taken as at least 86 μV/K and at most 500.", "If the real crystal has a gap, even HSE06 may leave it too narrow or closed, since the structure was relaxed without one, which can move the bonds that set it.", "The undoped values hang on the overlap, and the coefficient above all on the assumption that electrons and holes have the same relaxation time.", "The highest power factor is sought among the dopings of 10¹⁷ to 10²¹ per cm³ that give the coefficient the carriers' own sign, and leave the Fermi level within 0.5 eV of the overlap. At 300, 600 and 900 K it is still rising at one of those limits. At 300, 600 and 900 K its coefficient is under 100 μV/K in size, so the carriers' own conduction of heat would leave a poor thermoelectric."]}, "run_times": {"this_property": ["r²SCAN+SOC single point with band energies, 9 runs (12 atoms, 507 k-points): from 16 s (bands at 38 k-points) to 1.8 min (bands at 241 k-points) on 16 vCPUs, summing to 8.8 min.", "BoltzTraP2, band interpolation and Boltzmann transport, 4 runs (12 atoms, 20 bands): from 92 s to 2.2 min (both of those: 1,881 irreducible k-points) on 4 vCPUs, summing to 7.1 min.", "Together these used 2.8 vCPU-hours."]}}